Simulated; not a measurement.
{"subject": "Diffusion of one Co adatom on Al(111) with Ta in a quarter of its top layer", "series": ["Adatoms on Al(111) with Ta in a quarter of its top layer, in which the adatom changes", "Co adatoms on Al(111), with a solute in a quarter of its top layer, in which the solute changes"], "substrate": "The cell has Al₆₀Ta₄ and one adatom, in 11.28 × 11.28 Å at 60°, and is 22.4 Å high. It was cut from the fcc crystal (a = 3.990 Å in r²SCAN+rVV10), with close-packed rows along x, and its lowest 32 atoms are held. The added element's arrangement is a chosen model, p(2×2), and wasn't compared with others, such as mixed, clustered or misfitted ones. The clean slab was relaxed in each semilocal method, also from one random shake, which found nothing lower by over 0.02 eV. No other reconstruction was tried, whatever the real face does.", "method": {"r²SCAN+rVV10": "Plane-wave PAW in the DFT code, with a cutoff of 510 eV (the middle of a smooth one), 3 × 3 k-points centred on Γ, Gaussian smearing of 0.15 eV extrapolated to zero, and a dipole correction. Spin is collinear, with a free moment. Each site and saddle is converged to 0.03 eV/Å on DFT's own forces, and each saddle's DFT curvature along its path is negative or nearly zero, unless a doubt says otherwise. Forces had an SCF tolerance of 1e-6 eV an atom, which is looser than the default. Each energy had the default, and the program's search for lower electronic states.", "PBEsol": "Converged in the same way at its own lattice constant (+0.6%), with a cutoff of 420 eV. r²SCAN+rVV10's points didn't give its barriers, so it had a search of its own, from those paths.", "RPBE": "Converged in the same way at its own lattice constant (+1.9%), with a cutoff of 420 eV. Its points began at r²SCAN+rVV10's, and it had no search of its own for other sites or paths.", "search": "The learned potential PET-OMat-S v1.0.0, corrected to this case's 31 r²SCAN+rVV10 points, proposed the structures. From 9 unlike places it found 3 sites and traced 5 paths between sites, and 3 exchanges with one surface atom, of which DFT followed the lowest if it came within about 0.6 eV of the hops. Every energy here is DFT's, but which sites a saddle joins, and the stability of each point in other directions, rest on that corrected potential. An exchange that DFT didn't follow can still end far below the adatom's lowest site.", "left_out": "The energies have no zero-point or thermal part, and no spin–orbit coupling. The cell is neutral, and the surface has no defects but those named."}, "known_errors": ["No measurement on a strained, capped, alloyed or partly covered metal was compared. Against 87 measured barriers on flat faces, mostly of metals, r²SCAN+rVV10's median error is 26% (0.08 eV), more often too high than too low, which misses our mark of 20%. Between cases that share an adatom or a substrate and differ by over 0.1 eV, it has the right order in 169 of 186 pairs, with a mean error of 47% of the mean difference. The measurements have errors too, and those of different laboratories sometimes differ severalfold. On the 67 that all three have, the median errors are 25% in r²SCAN+rVV10, 26% in PBEsol and 19% in RPBE.", "Against 26 measured adsorption energies of metal atoms, nearly all on metals, r²SCAN+rVV10's median error is 26% (0.53 eV; always guessing the measured median gives 15%), and it binds too strongly in 21. That misses our mark of 10%.", "A harder search from other starts, begun on another potential, was made for 24 random cases of this sort. It changed none of 31 barriers by over 0.03 eV, and 2 more had a value in only one of the searches. Rearranged structures are only met by chance, and it met one over 0.1 eV below the usual search's lowest in 1 of those cases. In one its lowest site was 1.6 eV (20%) higher.", "In 15 random cases on flat metals, two more layers with a finer k-mesh and more vacuum changed barriers by a mean of 0.01 eV (2% of their mean size) and at most 0.03 eV, and adsorption energies by a mean of 0.04 eV (1% or less of their mean size) and at most 0.14 eV. In 1 case the larger cell gave no barrier. In one more the two cells' lowest sites were unlike structures, 2.8 eV apart.", "In 11 random cases on flat metals, a wider cell changed barriers by a mean of 0.01 eV (3% of their mean size) and at most 0.07 eV, and adsorption energies by a mean of 0.04 eV (1% of their mean size) and at most 0.11 eV. In one more the two cells' lowest sites were unlike structures, 1.1 eV apart."], "meanings": "An adsorption energy is from the clean slab and the free atom, and is negative where the atom binds. A barrier for hopping is the highest saddle on the lowest route that was found from the adatom's lowest site to a copy of it, less that site's energy. A structure counts as rearranged, and not as a site, if an atom of the slab has left its place, or if the adatom lies over 2 Å below where it would touch the slab from above (by covalent radii). In an exchange the adatom takes a surface atom's place, and that atom becomes the adatom. Its barrier also counts from the lowest site.", "doubts": ["Some of these results are doubtful; see the notes after them."], "energies_eV": {"barrier for hopping, in the easiest direction": {"r²SCAN+rVV10": 0.273, "PBEsol": 0.833, "RPBE": 0.587}, "barrier for exchange with a surface atom": {"PBEsol": 0.736}, "adsorption energy": {"r²SCAN+rVV10": -3.23, "PBEsol": -4.437, "RPBE": -3.182}, "adsorption energy in the rearranged structure": {"r²SCAN+rVV10": -4.433}}, "agreement_between_methods": ["The barrier for hopping spans 0.560 eV among these 3 methods, or 99% of their mean size.", "The adsorption energy spans 1.255 eV among these 3 methods, or 35% of their mean size.", "They agree on the sign of each energy that more than one of them gives."], "rates_per_second": {"about": "At 25, 100, 250 and 400 °C, for crossing one copy of that saddle from the site that its barrier counts from, by transition-state theory with no tunnelling or recrossing. Every method takes r²SCAN+rVV10's prefactors, which treat the adatom alone, on a held slab, as a quantum harmonic oscillator. The prefactors haven't been checked against measurements, and an error of 0.1 eV in a barrier changes a rate 49-fold at 25 °C and 5.6-fold at 400 °C.", "hopping, in the easiest direction": {"prefactor": "1.7e12, 1.7e12, 1.7e12, 1.7e12 (from vibrations of 1.6, 4.7 and 5.6 THz at the site, and 4.6 and 5.4 THz across the saddle)", "r²SCAN+rVV10": "4.1e7, 3.5e8, 3.9e9, 1.5e10", "PBEsol": "1.4e-2, 9.4e0, 1.6e4, 9.7e5", "RPBE": "2.0e2, 2.0e4, 3.7e6, 6.8e7", "fastest_over_slowest": "2.9e9, 3.7e7, 2.5e5, 1.6e4"}, "exchange with a surface atom": {"prefactor": "1.7e12, 1.7e12, 1.7e12, 1.7e12 (assumed to be that for hopping in the easiest direction, so these rates may be tenfold off or more)", "PBEsol": "6.1e-1, 1.9e2, 1.4e5, 5.2e6"}}, "routes_in_r²SCAN+rVV10": {"barrier for hopping, in the easiest direction": "Routes of this height span the whole plane. On the corrected potential one of them has 3 moves, of 2.3, 2.3 and 1.3 Å, and advances by (-5.7, 0.0) Å."}, "sites_and_saddles_in_r²SCAN+rVV10": {"lowest site": {"place": "a bridge", "nearest_neighbours_A": "1 Ta at 2.29", "height_over_the_clean_slab's_outermost_atom_A": 1.5, "most_displaced_atom_of_the_slab": "Al, by 0.19 Å", "adatom's_Bader_charge_e": -1.1, "adatom's_Hirshfeld_moment_muB": 1.64, "cell's_moment_muB": 1.4, "change_in_the_work_function_eV": -0.15, "atoms_around_the_adatom_A": "Co 0.00 0.00 0.00; Ta -1.43 -0.02 -1.79; Al 1.65 -0.02 -1.63; Al 0.11 2.36 -1.35; Al 0.11 -2.38 -1.33; Al -2.75 2.45 -1.50; Al -2.76 -2.48 -1.52; Al 0.12 -0.80 -3.94; Al 2.96 2.44 -1.51; Al 2.94 -2.47 -1.50"}, "saddle of the hop": {"energy_over_the_lowest_site_eV": 0.273, "place": "a bridge", "nearest_neighbours_A": "2 Al at 2.33, 1 Al at 2.62, 1 Ta at 3.11", "height_over_the_clean_slab's_outermost_atom_A": 1.58, "most_displaced_atom_of_the_slab": "Al, by 0.21 Å", "adatom's_Hirshfeld_moment_muB": 1.95, "cell's_moment_muB": 1.96, "change_in_the_work_function_eV": -0.12, "adatom's_rough_share_of_the_motion_along_the_path": 0.89, "atoms_around_the_adatom_A": "Co 0.00 0.00 0.00; Al 0.64 1.40 -1.75; Al -0.89 -1.26 -1.75; Al 1.92 -1.11 -1.39; Ta -2.19 1.26 -1.82; Ta 3.43 1.29 -1.88; Ta 0.60 -3.62 -1.88; Al -0.82 0.47 -4.04; Al -0.83 3.76 -1.58; Al -3.67 -1.17 -1.58"}, "other site 1": {"energy_over_the_lowest_site_eV": 0.241, "place": "an fcc hollow (above no atom of the second layer)", "nearest_neighbours_A": "3 Al at 2.39", "height_over_the_clean_slab's_outermost_atom_A": 1.63, "most_displaced_atom_of_the_slab": "Al, by 0.09 Å", "adatom's_Bader_charge_e": -1.06, "adatom's_Hirshfeld_moment_muB": 1.98, "cell's_moment_muB": 2.01, "change_in_the_work_function_eV": -0.17, "atoms_around_the_adatom_A": "Co 0.00 0.00 0.00; Al 0.00 1.69 -1.68; Al 1.46 -0.85 -1.68; Al -1.47 -0.85 -1.68; Ta 2.82 1.63 -1.92; Ta -2.82 1.63 -1.92; Ta 0.00 -3.26 -1.92"}, "rearranged structure": {"energy_over_the_lowest_site_eV": -1.202, "nearest_neighbours_A": "1 Al at 2.28, 1 Al at 2.38, 1 Al at 2.39, 1 Ta at 2.49", "height_over_the_clean_slab's_outermost_atom_A": -0.63, "most_displaced_atom_of_the_slab": "Al, by 1.53 Å, with its neighbours 1 Co at 2.28, 1 Ta at 2.70 Å", "adatom's_Hirshfeld_moment_muB": 0.0, "change_in_the_work_function_eV": 0.04, "atoms_around_the_adatom_A": "Co 0.00 0.00 0.00; Al -1.15 -0.28 1.95; Al 1.07 -1.00 -1.88; Al -0.37 1.50 -1.83; Ta 2.47 -0.12 0.31; Al 0.95 2.24 0.58; Al -1.70 -0.92 -1.72; Al 0.89 -2.47 0.57; Al -1.76 2.14 0.55; Al -1.85 -2.58 0.61; Ta -3.33 -0.20 0.36; Al 2.44 1.49 -1.84; Al -0.40 -3.41 -1.85; Al -3.22 1.45 -1.82"}}, "in_the_other_searches": {"PBEsol": {"lowest site": {"place": "a bridge", "nearest_neighbours_A": "1 Ta at 2.21", "size_of_the_adatom's_moment_muB": 0.0}, "saddle of the easiest hop": {"place": "an hcp hollow (above an atom of the second layer)", "nearest_neighbours_A": "3 Al at 2.28", "size_of_the_adatom's_moment_muB": 1.24}}}, "clean_surface": {"work_function_eV": {"r²SCAN+rVV10": 4.21, "PBEsol": 4.18, "RPBE": 4.0}, "top_layer's_d_band_centre_from_the_Fermi_level_eV": {"r²SCAN+rVV10": {"Ta": 0.43}}}, "free_atom": {"moment_muB": {"r²SCAN+rVV10": 3.0, "PBEsol": 3.0, "RPBE": 3.0}}, "notes_on_the_results": {"doubts": ["PBEsol converged on a lower saddle than the one given, which the search's last paths don't include, so it may have missed a lower route.", "PBEsol converged on a lower minimum than the one given, which the search's last paths don't include, so it may have missed a lower site.", "The search met a structure in which the atom has gone beneath the surface, or displaced or reacted with its atoms, and which is 1.20 eV lower in r²SCAN+rVV10 and 1.29 eV lower in PBEsol. So any barriers are those of a metastable adatom, and the barrier to that structure, which wasn't calculated, may be lower.", "The methods give the adatom unlike spins at its lowest site, with 1.6 μB in r²SCAN+rVV10, 0.0 μB in PBEsol and 0.7 μB in RPBE."]}, "run_times": ["r²SCAN+rVV10 relaxation of a bulk metal in the DFT code (1 atoms): 7 s on 8 vCPUs (AMD EPYC).", "r²SCAN+rVV10 relaxation of a clean slab (64 atoms): 125 s on 16 vCPUs (AMD EPYC).", "search for sites and paths on the learned potential PET-OMat-S v1.0.0 (65 atoms): 197 s on 8 vCPUs (AMD EPYC).", "r²SCAN+rVV10 single points that steer the search in the DFT code, 7 runs (65 atoms): 54 to 256 s each on 16 vCPUs (AMD EPYC, Intel Xeon, Intel Xeon 6975P-C).", "search for sites and paths on the learned potential PET-OMat-S v1.0.0, corrected to the DFT points so far, 13 runs (65 atoms): 132 to 369 s each on 8 vCPUs (AMD EPYC, Intel Xeon).", "r²SCAN+rVV10 points that settle a minimum, and its search for lower states, in the DFT code, 2 runs (65 atoms): 234 to 432 s each on 16 vCPUs (Intel Xeon).", "r²SCAN+rVV10 points that settle a saddle, and its search for lower states, in the DFT code (65 atoms): 408 s on 16 vCPUs (Intel Xeon).", "r²SCAN+rVV10 single point of a clean slab, with the search for lower states, in the DFT code (64 atoms): 283 s on 16 vCPUs (Intel Xeon 6975P-C).", "r²SCAN+rVV10 states of a free atom in the DFT code (1 atoms): 152 s on 8 vCPUs (AMD EPYC).", "r²SCAN+rVV10 single points for the adatom's vibrations in the DFT code, 2 runs (65 atoms): 492 to 576 s each on 16 vCPUs (AMD EPYC 9755, Intel Xeon 6975P-C).", "PBEsol relaxation of a bulk metal in the DFT code (1 atoms): 5 s on 8 vCPUs (AMD EPYC).", "PBEsol relaxation of a clean slab, 2 runs (64 atoms): 27 to 168 s each on 16 vCPUs (AMD EPYC, Intel Xeon).", "PBEsol single point of a clean slab, with the search for lower states, in the DFT code (64 atoms): 78 s on 16 vCPUs (AMD EPYC).", "PBEsol states of a free atom in the DFT code (1 atoms): 26 s on 8 vCPUs (AMD EPYC).", "PBEsol points that settle a minimum, and its search for lower states, in the DFT code, 4 runs (65 atoms): 131 to 353 s each on 16 vCPUs (AMD EPYC, Intel Xeon).", "PBEsol points that settle a saddle, and its search for lower states, in the DFT code, 4 runs (65 atoms): 205 to 368 s each on 16 vCPUs (AMD EPYC, Intel Xeon).", "PBEsol single points that steer the search in the DFT code, 6 runs (65 atoms): 40 to 128 s each on 16 vCPUs (AMD EPYC 9755, Intel Xeon 6975P-C).", "PBEsol points that settle a minimum, and its search for lower states, in the DFT code, 2 runs (65 atoms): 40 to 48 s each on one H100.", "RPBE relaxation of a bulk metal in the DFT code (1 atoms): 6 s on 8 vCPUs (AMD EPYC).", "RPBE relaxation of a clean slab, 2 runs (64 atoms): 23 to 104 s each on 16 vCPUs (AMD EPYC, Intel Xeon).", "RPBE single point of a clean slab, with the search for lower states, in the DFT code (64 atoms): 120 s on 16 vCPUs (AMD EPYC).", "RPBE states of a free atom in the DFT code (1 atoms): 30 s on 8 vCPUs (AMD EPYC).", "RPBE points that settle a minimum, and its search for lower states, in the DFT code, 2 runs (65 atoms): 88 to 156 s each on 16 vCPUs (AMD EPYC).", "RPBE points that settle a saddle, and its search for lower states, in the DFT code (65 atoms): 175 s on 16 vCPUs (AMD EPYC).", "r²SCAN+rVV10 points that settle a minimum, and its search for lower states, in the DFT code (65 atoms): 85 s on one H100."]}